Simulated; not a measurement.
{"formula": "P2Te2O9", "space_group": "Cc", "property": "point defect", "of": {"defect": "S on O's site", "site": ["O", "4a", 0.4754, 0.1082, 0.3872]}, "method": {"name": "r²SCAN supercell at one k-point, searched from several starting structures in PBEsol, corrected for its size, and set against HSE06's band edges", "program": "VASP 6.6.1, with our DFT code for the band edges and the permittivity, and pydefect 0.10.1 for the correction", "known_error": "This sort of defect wasn't checked systematically, but donors' levels deeper than 0.1 eV were 0.4 eV from measured ones on average, and anion vacancies' 0.6 eV; formation energies were 0.5 eV off for Schottky and Frenkel pairs, nearly all in halides, and a like calculation of neutral oxygen vacancies was 0.8 eV off."}, "notes": ["An electron that might trap itself beside it wasn't sought. Only the nearest neighbours are listed, so longer bonds may be left out. HSE06 often makes so wide a gap too narrow, by a few tenths of an eV or, in the widest, by over 2 eV, so levels may lie further from one edge or both than is given, and one just inside the true gap may be missed. The edges' error also passes into the formation energies of charged states, and of those with a shallow or localised carrier.", "The remaining notes are on the crystal's structure and ground state.", "The gap in r²SCAN is typically 20 to 30% too narrow, by our tests.", "With spin–orbit coupling a gap in r²SCAN is usually too narrow, so it needn't be nearer the real one than the gap without."], "caution": "Some of these results are doubtful; see the notes after them.", "structure": {"cell": {"a": 5.373, "b": 13.675, "c": 9.606, "beta": 103.4}, "sites": [["P", "4a", 0, 0.0971, 0], ["P", "4a", 0.0588, 0.1832, 0.5913], ["Te", "4a", 0.0252, 0.4697, 0.0574], ["Te", "4a", 0.256, 0.2104, 0.2947], ["O", "4a", 0.0051, 0.2039, 0.9519], ["O", "4a", 0.0103, 0.1909, 0.4268], ["O", "4a", 0.0411, 0.2831, 0.6618], ["O", "4a", 0.0736, 0.0934, 0.1651], ["O", "4a", 0.1932, 0.0352, 0.9415], ["O", "4a", 0.2297, 0.4455, 0.4416], ["O", "4a", 0.3296, 0.1407, 0.6469], ["O", "4a", 0.3566, 0.3842, 0.1314], ["O", "4a", 0.4754, 0.1082, 0.3872]], "relaxed_in": "r²SCAN", "starting_structure": "a measured one from the Crystallography Open Database"}, "values": {"host_band_gap_eV": 5.07, "stable_charges": [2, 0], "further_charges_may_be_stable": true, "transition_levels": [{"charges": "+2/0", "above_valence_band_eV": 1.59, "below_conduction_band_eV": 3.48}], "formation_energy_with_fermi_level_at_valence_band_top_eV": {"+2": -2.26, "+1": -0.21, "0": 0.92}, "formation_energy_with_fermi_level_in_mid_gap_eV": 0.92, "growth_for_these_energies": {"favours_the_defect": "most", "chemical_potentials_from_elements_at_0_K_eV": {"S": 0.0, "O": -1.87}, "in_equilibrium_with": ["elemental S", "elemental Te", "solid P₂TeO₇ from our own calculations"]}, "capture_of_a_carrier": {"charge_before": 2, "captures": "electron", "zero_phonon_line_eV": 3.02, "relaxation_energy_eV": 2.25, "mean_phonon_energy_meV": 32, "huang_rhys_factor": 70.9, "classical_barrier_to_nonradiative_capture_eV": 0.06, "emission_peak_if_radiative_eV": null, "emission_width_at_300_K_eV": null}}, "ground_state": {"method": "r²SCAN", "program": "our DFT code", "energy_above_hull_meV_per_atom": 0, "magnetic_order": "none"}, "notes_on_the_results": {"notes": ["Charges from +2 to −4 were calculated, in a supercell of 78 atoms whose images lie 10.6 Å apart. There, at one mean-value k-point, away from Γ, VASP relaxed 29 defect structures with PBEsol, and then, with r²SCAN, the best at each charge that the defect held. A relaxation stops, often at its first step in the second functional, once it is predicted to gain under 4 meV more in the first or 8 meV in the second, and that gain is counted. One that runs out of steps may have up to 50 meV left. The size correction (after Kumagai and Oba) uses a static permittivity of 12.9 to 19.0 by axis. Of three sites it is on the one that is lowest at a charge of 0, by 0.38 and 0.88 eV in PBEsol. Its other charges were started only there, and on another site its levels may differ. Of the nine sites that O has, only three were calculated.", "Aligned by the mean electrostatic potential, HSE06's valence-band top lies 0.60 eV below r²SCAN's, and its conduction-band bottom 0.32 eV above r²SCAN's, whose gap is 4.15 eV with the supercell's settings. These values leave out spin–orbit coupling, which narrows the ground state's gap by 0.14 eV. Unless it is said below, a deep level stays put while those edges move, so its depth changes by that edge's shift.", "The level (+2/0) takes more than one electron at once (negative U), and there the charge +1 lies 0.46 eV higher.", "At a charge of 0, it has 2 Te at 2.36 Å and 2 O at 2.62 to 2.65 Å, where O had 2 Te at 1.91 Å and 2 O at 2.60 to 2.72 Å, and lies 0.6 Å off the site. At a charge of +2, it has 1 O at 1.61 Å, where O had 2 Te at 1.91 Å (of which 2 Te are now 2.50 to 2.54 Å away), and lies 0.6 Å off the site, and one O atom has moved 1.1 Å towards the defect's site. At a charge of −2, it has 3 Te at 2.39 to 2.85 Å and 3 O at 2.66 to 2.84 Å, where O had 2 Te at 1.91 Å and 3 O at 2.60 to 3.03 Å, and lies 1.3 Å off the site. At a charge of −3, with one unpaired electron and 74% of the atoms' spin on two Te, it has 2 Te at 2.24 to 2.63 Å, where O had 2 Te at 1.91 Å (of which 1 Te is now 3.04 Å away), and lies 1.7 Å off the site. At a charge of −4, it has 1 Te at 2.16 Å, where O had 2 Te at 1.91 Å (of which 2 Te are now 2.93 to 3.07 Å away), and lies 1.8 Å off the site.", "At a charge of +2 the defect can capture an electron from the conduction-band bottom, which frees 3.02 eV. The atoms then move, by 7.2 amu^½ Å in mass-weighted distance, and give 2.25 eV to phonons, so the emission peaks at 0.76 eV. Of that relaxation, 0.34 eV is the correction for the cell's size, mostly for the ions' polarisation beyond it. The motion and its forces are only those within the cell. By the forces that set off that motion, the phonons' mean energy is 32 meV, and so the Huang–Rhys factor is 71. That makes the band 0.63 eV wide at half its height in the cold, and 0.85 eV at 300 K. The two states' parabolas cross 0.06 eV up, which is the classical barrier to capture without light. Any error in HSE06's gap passes into these energies. This capture is at the level (+2/+1), 2.05 eV above the valence-band top and 3.02 eV below the conduction-band bottom. That isn't among the levels above, since the state at a charge of +1 misses being stable by 0.46 eV where it comes nearest. In that state, with one unpaired electron and 67% of the atoms' spin on one S, it has 2 Te at 2.46 Å and 7 O at 2.61 to 2.95 Å, where O had 2 Te at 1.91 Å and 6 O at 2.60 to 2.74 Å, and lies 0.5 Å off the site. Stiff modes rule the phonons' mean energy, so the Huang–Rhys factor is a lower bound. By these energies so much of what the capture frees goes to phonons that it would hardly give light, so its peak and width are only for information. The electron is taken from its band's edge, though by this method it first traps itself in this crystal, by 1.18 eV, which would lower the zero-phonon line by as much. In our tests in GaN, this method's emission peaks were 0.15 to 0.9 eV too low.", "At a charge of −4 at least one starting structure didn't settle, or rearranged the whole cell, and is left out.", "At a charge of −2, but for the move of the conduction-band bottom to HSE06's, electrons are bound hardly more deeply than in the perfect crystal, if at all, and may lie on the host. So that charge isn't counted. Whether a charge more negative than 0 is stable isn't known, since that turns on an energy that this method can't give.", "These numbers aren't settled, and are only for information. With the Fermi level at the valence-band top, the formation energy came out at 5.18 eV at a charge of −1, 8.92 eV at −2, 13.24 eV at −3 and 17.84 eV at −4. Counted from the valence-band top, the runs put the level (0/−2) at 4.00 eV, the level (−2/−3) at 4.32 eV and the level (−3/−4) at 4.59 eV.", "O₂ is taken as no richer than at 1000 K and 1 bar, and all else is at 0 K. With the Fermi level less than 1.13 eV above the valence-band top its energy is below zero, so it would form until it had pushed the Fermi level back."]}, "run_times": {"this_property": ["Our DFT code, r²SCAN single point (26 atoms, 30 k-points): 17 s on 4 vCPUs (AMD EPYC).", "Our DFT code, HSE06 single point with band energies (26 atoms, 20 k-points, bands at 2 k-points): 90 s on 16 vCPUs (AMD EPYC).", "Our DFT code, r²SCAN single point with band energies (26 atoms, 75 k-points, bands at 4 k-points): 15 s on 16 vCPUs (AMD EPYC).", "Our DFT code, r²SCAN DFPT Γ-point phonons, permittivity and Born charges with their ground state (26 atoms, 30 k-points, further k-points of its own for the field's response): 74 s on 16 vCPUs (AMD EPYC).", "pydefect, finite-size charge corrections, 29 runs: 2 to 4 s each on 4 vCPUs, summing to 63 s.", "Its runs, timed or not, include those on the perfect crystal, and any on an element, but not those behind its hull of competing phases."]}}